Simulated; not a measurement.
{"formula": "Ba6Mg5In", "space_group": "Immm", "property": "orbital make-up of the electronic states", "method": {"name": "r²SCAN, with Löwdin's projections of the states", "program": "our DFT code", "known_error": "In our tests on 61 crystals, our DFT code and VASP agreed within 0.05 eV on a centre and 1 point on a share nine times in ten, but another choice of orbitals often changes a share by 10 to 60% of itself, and typically moves a centre by 0.1 eV, or by 0.3 for an early metal's d and 0.7 for a metal's p."}, "notes": ["Our DFT code projects the states on free atoms' orbitals, made orthogonal by Löwdin's method, and our own script averages over energy, so counts and shares are approximate.", "A shell's centre is the mean energy of the middle 80% of its filled states, over all its element's atoms, and its marks are the means around their 10% and 90% points. Its count includes its share of the bonds, so a formally empty shell has one too.", "Energies are from the Fermi level, and states are counted down to −17 eV. A shell may have gaps between its marks, so its centre is a mean and needn't be a level. Weight in a distant band can pull a mark far out, and the centre too.", "Densities of states are of both spins, and are converged to about 5%, except beside narrow peaks and in dips. Those at the Fermi level are averaged over about 0.1 eV, so beside a steep edge they take in its tail.", "The rest of the states lies in shells that aren't named, such as most elements' outer s, or in no orbital, as between the atoms. Most metals' empty p shells aren't projected on, so their neighbours' counts and shares take in part of that weight.", "The empty d shell of Ba is projected on for the shares, and not for the counts.", "The d shell of Ba is wide enough to take in part of the neighbours' states, so its weight at the Fermi level can be too high.", "These states are calculated without spin–orbit coupling, which would split Ba 5p and In 5p."], "values": {"filled_shells": {"Ba 5p": {"electrons_per_atom": 6.0, "centre_eV": -14.21, "lower_mark_eV": -14.4, "upper_mark_eV": -14.0}, "In 5s": {"electrons_per_atom": 1.7, "centre_eV": -4.95, "lower_mark_eV": -5.2, "upper_mark_eV": -3.2}, "In 5p": {"electrons_per_atom": 3.3, "centre_eV": -0.84, "lower_mark_eV": -3.4, "upper_mark_eV": -0.2}}, "states_at_the_fermi_level_per_eV_per_atom": 0.77, "mean_states_per_eV_per_atom_in_ranges_from_the_fermi_level": {"−1.5 to 0 eV": 0.71, "−0.3 to 0 eV": 0.83, "0 to 0.3 eV": 0.83, "0 to 1.5 eV": 0.74}, "shares_at_the_fermi_level_percent": {"Ba 5d": 59, "In 5p": 12, "the rest": 29}, "states_at_the_fermi_level_per_eV_per_atom_of_its_element": {"Ba 5d": 0.91, "In 5s": 0.032, "In 5p": 1.09}}, "structure": {"cell": {"a": 6.152, "b": 8.705, "c": 18.477}, "sites": [["Ba", "4g", 0, 0.2591, 0], ["Ba", "8l", 0, 0.2449, 0.3368], ["Mg", "2b", 0, 0.5, 0.5], ["Mg", "4i", 0, 0, 0.1664], ["Mg", "4j", 0.5, 0, 0.3278], ["In", "2c", 0.5, 0.5, 0]], "relaxed_in": "r²SCAN", "starting_structure": "a calculated one from the Alexandria database"}, "ground_state": {"method": "r²SCAN", "program": "our DFT code", "energy_above_hull_meV_per_atom": 40, "magnetic_order": "none"}, "notes_on_the_results": {"notes": ["Within 1.5 eV of the Fermi level the density of states, per eV and atom and averaged over about 0.1 eV, is highest (1.16) at −0.40 eV. It stays above half of that from −0.97 to +0.88 eV. Within 1.5 eV of the Fermi level it is lowest (0.18) at the lower end of that range."]}, "run_times": {"this_property": ["Our DFT code, r²SCAN single point with density of states, 2 runs (12 atoms, 6×6×6 k-mesh, 11×11×11 k-mesh for the density of states): 58 to 64 s each on 16 vCPUs (AMD EPYC).", "Of these, the runs added for the analysis of the shells (methods run: r²SCAN) used 17 vCPU-minutes.", "Of these, the runs added for the analysis of the Fermi level (methods run: r²SCAN) used 15 vCPU-minutes.", "A calculation may also rest on runs that weren't added for it."]}}